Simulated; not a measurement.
{"formula": "Cs3ZnH5", "space_group": "I4/mcm", "property": "refractive index and optical absorption", "method": {"name": "r²SCAN by independent particles, moved to HSE06's gap, without excitons, local fields, phonons or spin–orbit coupling", "program": "dft", "known_error": "In our tests on 54 crystals with direct gaps over 1.2 eV, it missed the refractive index measured below the gap by 3% on average, while Abbe numbers were about a quarter too high, and absorption near the edge was often only half the measured."}, "notes": ["The onsets share the error of HSE06's gap. In our tests on 150 semiconductors to which it gave 1 to 4 eV, HSE06 missed the measured gap by 0.3 eV on average, and was up to about 1 eV too narrow in ionic ones.", "The remaining notes are on the crystal's structure and ground state.", "The gap in r²SCAN is typically 20 to 30% too narrow, by our tests."], "values": {"refractive_index_at_long_wavelengths": 1.75, "electronic_permittivity": 3.06, "refractive_index_at_589_nm": 1.8, "refractive_index_at_589_nm_by_polarisation": {"across c": 1.79, "along c": 1.81}, "birefringence_at_long_wavelengths": 0.016, "birefringence_at_589_nm": 0.019, "abbe_number": 22, "onset_of_direct_absorption_at_1_per_μm_eV": 3.9, "onset_above_band_gap_eV": 0.2, "onset_of_direct_absorption_at_10_per_μm_eV": 4.99, "direct_absorption_at_589_nm_per_μm": 0, "efficiency_of_an_ideal_solar_cell_0.5_μm_thick_by_direct_absorption_percent": 0.1}, "structure": {"cell": {"a": 8.246, "c": 12.206}, "sites": [["Cs", "4a", 0, 0, 0.25], ["Cs", "8h", 0.1781, 0.6781, 0], ["Zn", "4b", 0, 0.5, 0.25], ["H", "4c", 0, 0, 0], ["H", "16l", 0.1149, 0.6149, 0.3297]], "relaxed_in": "r²SCAN", "starting_structure": "a calculated one from the Materials Project"}, "ground_state": {"method": "r²SCAN", "program": "dft", "energy_above_hull_meV_per_atom": 0, "magnetic_order": "none"}, "notes_on_the_results": {"notes": ["Every transition is moved up by 0.58 eV, which makes the least direct gap 3.70 eV, as in HSE06. That is also its band gap.", "The transition across r²SCAN's least direct gap, at Γ, is forbidden or nearly so: its Kane energy 2|p|²/m is under 0.01 eV. The first transition at that point whose mean Kane energy is 1 eV or more lies 0.18 eV higher.", "The polarisations' onsets lie close together: their spread, from where one reaches 1 per μm to where all do, is 0.04 eV.", "Up to 11 eV, the mean ε₂, smoothed, has peaks of 4.7 at 6.2 eV and 3.9 at 7.1 eV."]}, "run_times": {"this_property": ["HSE06 single point (18 atoms, 16 k-points): 11 s on 16 vCPUs (AMD EPYC).", "r²SCAN single point with independent-particle optics, 2 runs (18 atoms, 75 k-points): 15 s (1 k-point for the optics, 35 empty bands) and 4.9 min (77 empty bands) on 4 vCPUs (AMD EPYC).", "Together these used 24 vCPU-minutes."]}}